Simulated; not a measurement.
{"formula": "Nb6VW", "space_group": "Amm2", "property": "orbital make-up of the electronic states", "method": {"name": "r²SCAN, with Löwdin's projections of the states", "program": "our DFT code", "known_error": "In our tests on 61 crystals, our DFT code and VASP agreed within 0.05 eV on a centre and 1 point on a share nine times in ten, but another choice of orbitals often changes a share by 10 to 60% of itself, and typically moves a centre by 0.1 eV, or by 0.3 for an early metal's d and 0.7 for a metal's p."}, "notes": ["Our DFT code projects the states on free atoms' orbitals, made orthogonal by Löwdin's method, and our own script averages over energy, so counts and shares are approximate.", "A shell's centre is the mean energy of the middle 80% of its filled states, over all its element's atoms, and its marks are the means around their 10% and 90% points. Its count includes its share of the bonds, so a formally empty shell has one too.", "Energies are from the Fermi level, and states are counted down to −17 eV. A shell may have gaps between its marks, so its centre is a mean and needn't be a level. Weight in a distant band can pull a mark far out, and the centre too.", "Densities of states are of both spins, and are converged to about 5%, except beside narrow peaks and in dips. Those at the Fermi level are averaged over about 0.1 eV, so beside a steep edge they take in its tail.", "The rest of the states lies in shells that aren't named, such as most elements' outer s, or in no orbital, as between the atoms. Most metals' empty p shells aren't projected on, so their neighbours' counts and shares take in part of that weight.", "These states are calculated without spin–orbit coupling, which would split W 5d.", "The remaining notes are on the crystal's structure and ground state.", "r²SCAN can give a metal moments that are too large, or that the real one lacks, and can choose the wrong order."], "values": {"filled_shells": {"Nb 4d": {"electrons_per_atom": 4.3, "centre_eV": -1.78, "lower_mark_eV": -3.5, "upper_mark_eV": -0.4}, "V 3d": {"electrons_per_atom": 3.8, "centre_eV": -1.44, "lower_mark_eV": -3.0, "upper_mark_eV": -0.3}, "W 5d": {"electrons_per_atom": 4.9, "centre_eV": -1.93, "lower_mark_eV": -3.4, "upper_mark_eV": -0.5}}, "states_at_the_fermi_level_per_eV_per_atom": 0.97, "mean_states_per_eV_per_atom_in_ranges_from_the_fermi_level": {"−1.5 to 0 eV": 1.39, "−0.3 to 0 eV": 1.27, "0 to 0.3 eV": 0.87, "0 to 1.5 eV": 0.63}, "shares_at_the_fermi_level_percent": {"Nb 4d": 64, "V 3d": 13, "W 5d": 8, "the rest": 15}, "states_at_the_fermi_level_per_eV_per_atom_of_its_element": {"Nb 4d": 0.83, "V 3d": 0.98, "W 5d": 0.62}}, "structure": {"cell": {"a": 4.578, "b": 6.512, "c": 9.278}, "sites": [["Nb", "2a", 0, 0, 0], ["Nb", "2b", 0.5, 0, 0.2535], ["Nb", "4d", 0, 0.2461, 0.7508], ["Nb", "4e", 0.5, 0.2483, 0.5006], ["V", "2a", 0, 0, 0.5014], ["W", "2b", 0.5, 0, 0.7479]], "relaxed_in": "r²SCAN", "starting_structure": "a calculated one from the Alexandria database"}, "ground_state": {"method": "r²SCAN", "program": "our DFT code", "energy_above_hull_meV_per_atom": 38, "magnetic_order": "antiferromagnetic"}, "notes_on_the_results": {"notes": ["Within 1.5 eV of the Fermi level the density of states, per eV and atom and averaged over about 0.1 eV, is highest (1.63) at −0.45 eV. It stays above half of that from −1.98 to +0.42 eV, which reaches beyond those 1.5 eV. Within 1.5 eV of the Fermi level it is lowest (0.43) at +0.90 eV."]}, "run_times": {"this_property": ["Our DFT code, r²SCAN single point with density of states (16 atoms, 224 k-points, 1,176-point k-mesh for the density of states, spin-polarised): 4.4 min on 16 vCPUs (AMD EPYC)."]}}